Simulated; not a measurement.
{"formula": "Sr4BiAsO", "space_group": "I4mm", "property": "Seebeck coefficient against doping and temperature", "of": {"carriers": "electrons"}, "method": {"name": "Boltzmann equation at a constant relaxation time, on r²SCAN's bands with spin–orbit coupling and without rVV10", "program": "The DFT code and BoltzTraP2 26.3.1", "known_error": "In our only tests with gaps over 1 eV in r²SCAN, on three oxides and TiCoSb, whose gaps reach 2.2 eV, it fell short of all 14 measured coefficients, typically by a third. Our checks add no k-points between the lines that a note describes, so a value can occasionally be off by several times what they show, above all where many bands cross near an edge, as in a supercell."}, "notes": ["Each mass is that of one parabolic band with as many electrons and the same conductivity or Seebeck coefficient.", "The values without an axis are for grains of all orientations side by side.", "While one sign of carrier conducts, the coefficient depends on how the relaxation time changes with energy, and not on its length. The second set of values has scattering in proportion to the density of states, which in doped crystals missed measurements by more, nearly always falling short, and sometimes had the wrong sign.", "Doping only moves the Fermi level in the static crystal's bands, which is crude at 10²¹ per cm³. Phonon drag and polarons are left out, and whether the crystal can be so doped or so heated isn't calculated.", "The remaining notes are on the crystal's structure and ground state.", "Without spin–orbit coupling, the gap in r²SCAN+rVV10 of a compound of Pb, Bi or Po can be far wider than the real one, as it is in PbTe and Bi₂Te₃.", "With spin–orbit coupling a gap in r²SCAN+rVV10 is usually too narrow, so it needn't be nearer the real one than the gap without."], "caution": "Some of these results are doubtful; see the notes after them.", "structure": {"cell": {"a": 4.888, "c": 17.271}, "sites": [["Sr", "2a", 0, 0, 0], ["Sr", "2a", 0, 0, 0.3514], ["Sr", "4b", 0, 0.5, 0.1586], ["Bi", "2a", 0, 0, 0.8036], ["As", "2a", 0, 0, 0.5315], ["O", "2a", 0, 0, 0.143]], "relaxed_in": "r²SCAN+rVV10", "starting_structure": "a calculated one, made by putting other elements into a structure from the Materials Project or the Crystallography Open Database and relaxing it with the learned potential PET-OMat"}, "values": {"net_doping_per_cm3": [1e+18, 1e+19, 1e+20, 1e+21], "seebeck_coefficient_microvolt_per_K": {"300 K": [-351, -168, -54, null], "600 K": [-450, -258, -108, null], "900 K": [-514, -324, -158, null]}, "seebeck_coefficient_with_scattering_by_density_of_states_microvolt_per_K": {"300 K": [-298, -119, -16, null], "600 K": [-385, -193, -42, null], "900 K": [-438, -245, -75, null]}, "seebeck_coefficient_by_axis_microvolt_per_K": {"a": {"300 K": [-350, -167, -54, null], "600 K": [-450, -258, -109, null], "900 K": [-515, -326, -160, null]}, "c": {"300 K": [-357, -174, -52, null], "600 K": [-451, -258, -92, null], "900 K": [-508, -313, -138, null]}}, "conductivity_over_relaxation_time_1e18_per_ohm_m_s": {"300 K": [0.096, 0.92, 7.0, null], "600 K": [0.083, 0.8, 6.6, null], "900 K": [0.071, 0.69, 6.0, null]}, "conductivity_over_relaxation_time_by_axis_1e18_per_ohm_m_s": {"a": {"300 K": [0.13, 1.2, 9.3, null], "600 K": [0.11, 1.1, 8.8, null], "900 K": [0.096, 0.94, 8.1, null]}, "c": {"300 K": [0.028, 0.28, 2.3, null], "600 K": [0.025, 0.25, 2.0, null], "900 K": [0.021, 0.21, 1.7, null]}}, "undoped_seebeck_coefficient_microvolt_per_K": {"600 K": -123, "900 K": -108}, "undoped_seebeck_coefficient_with_scattering_by_density_of_states_microvolt_per_K": {"600 K": -559, "900 K": -366}, "undoped_seebeck_coefficient_by_axis_microvolt_per_K": {"a": {"600 K": -70, "900 K": -74}, "c": {"600 K": -926, "900 K": -603}}, "undoped_conductivity_over_relaxation_time_1e18_per_ohm_m_s": {"600 K": 0.00014, "900 K": 0.0074}, "undoped_conductivity_over_relaxation_time_by_axis_1e18_per_ohm_m_s": {"a": {"600 K": 0.0002, "900 K": 0.01}, "c": {"600 K": 2.7e-05, "900 K": 0.0014}}, "undoped_carriers_of_each_sign_per_cm3": {"600 K": 1000000000000000.0, "900 K": 6.2e+16}, "fermi_level_above_the_conduction_band_bottom_eV": {"300 K": [-0.04, 0.04, 0.19, null], "600 K": [-0.14, -0.01, 0.17, null], "900 K": [-0.27, -0.09, 0.14, null]}, "conductivity_mass_in_electron_masses": {"300 K": [0.29, 0.31, 0.4, null], "600 K": [0.34, 0.35, 0.43, null], "900 K": [0.4, 0.41, 0.47, null]}, "seebeck_mass_in_electron_masses": {"300 K": [0.33, 0.33, 0.39, null], "600 K": [0.36, 0.36, 0.42, null], "900 K": [0.41, 0.41, 0.47, null]}, "highest_power_factor_over_relaxation_time_1e10_W_per_m_K2_s": {"300 K": 2.7, "600 K": 10, "900 K": 21}, "doping_at_that_power_factor_per_cm3": {"300 K": 2e+19, "600 K": 8e+20, "900 K": 1e+21}, "seebeck_coefficient_at_that_power_factor_microvolt_per_K": {"300 K": -137, "600 K": -55, "900 K": -77}, "with_a_coefficient_of_at_least_100_microvolt_per_K": {"highest_power_factor_over_relaxation_time_1e10_W_per_m_K2_s": {"600 K": 7.6, "900 K": 18}, "doping_at_that_power_factor_per_cm3": {"600 K": 9e+19, "900 K": 4e+20}, "seebeck_coefficient_at_that_power_factor_microvolt_per_K": {"600 K": -115, "900 K": -100}}, "gap_of_these_bands_eV": 1.06}, "ground_state": {"method": "r²SCAN+rVV10", "program": "dft", "energy_above_hull_meV_per_atom": 0, "magnetic_order": "none"}, "notes_on_the_results": {"notes": ["The bands have a gap of 1.06 eV, against a gap of 1.45 eV without spin–orbit coupling.", "Within 0.3 eV of their bottom, the conduction bands have minima at the zone-boundary point k = (0, 0, 1) (one valley). Here k is in the reciprocal axes of the conventional cell. Valleys with a barrier of under 15 meV between them count as one. Where two bands cross, the interpolation can make the crossing look like a valley.", "The sums count the calculated bands' states within 1.2 eV of the band edges, with BoltzTraP2's limit on the Fermi function's argument (fd._FD_XMAX) set to 60. For the second set, our script finds the mean squared velocity at each energy in bins of 0.005 meV, on up to eight randomly shifted k-meshes.", "BoltzTraP2 interpolated the bands from 197 k-points that symmetry leaves distinct, and misses further points near the edges by about 1 meV. The crystal's lattice planes lie up to 8.6 Å apart, so each k-point near a band edge was put on a line of 12 across the zone, at right angles to those planes. As a check, the sums were repeated with lines of half as many, and with a Fourier series that is smoother from one line to the next, each time with other random shifts. That changes the given tables of Seebeck coefficients and conductivities by 2% or less, with a coefficient's size taken as at least 86 μV/K and at most 500.", "The undoped values hang on the gap, and the coefficient above all on the assumption that electrons and holes have the same relaxation time. At 600 and 900 K they hold only for a perfect crystal, since a real one's defects can outnumber so few carriers. At 300 K so few carriers cross the gap that they aren't given.", "A null Seebeck coefficient at one doping is where the Fermi level would lie over 0.5 eV beyond the gap, which wasn't calculated.", "The highest power factor is sought among the dopings of 10¹⁷ to 10²¹ per cm³ that give the coefficient the carriers' own sign, and leave the Fermi level within 0.5 eV of the gap. At 600 and 900 K it is still rising at one of those limits. At 600 and 900 K its coefficient is under 100 μV/K in size, so the carriers' own conduction of heat would leave a poor thermoelectric."]}, "run_times": {"this_property": ["r²SCAN single point, 2 runs (7 atoms): 7 s (75 k-points) and 8 s (243 k-points) on 4 vCPUs (AMD EPYC).", "r²SCAN single point with band energies, 4 runs (7 atoms, 75 k-points): from 7 s (bands at 6 k-points) to 12 s (bands at 50 k-points) on 4 vCPUs (AMD EPYC), summing to 36 s.", "r²SCAN+SOC single point with band energies, 3 runs (7 atoms, 75 k-points): from 19 s (bands at 30 k-points) to 29 s (bands at 40 k-points) on 16 vCPUs (Intel Xeon), summing to 74 s.", "r²SCAN+SOC single point with band energies (7 atoms, 75 k-points, bands at 102 k-points): 92 s on 4 vCPUs (Intel Xeon).", "BoltzTraP2, band interpolation and Boltzmann transport, 3 runs (7 atoms, 18 bands): from 18 s to 18 s (both of those: 197 irreducible k-points) on 4 vCPUs (Intel Xeon), summing to 54 s.", "BoltzTraP2, band interpolation and search for valleys (7 atoms, 18 bands, 101 irreducible k-points): 3 s on 4 vCPUs (AMD EPYC).", "Together these used 33 vCPU-minutes."]}}